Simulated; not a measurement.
{"title": "HBr turning OH into H₂O, on amorphous InGaZnO₄ with 6.9 OH per nm², with its Br going to In", "sort": "an anion's removal by an acid", "process": "chemical etching, by neutral molecules or atoms in a vacuum, with no ions, light or solvent", "equation": "*In + *OH + HBr(g) → *In–Br + H₂O(g)", "notation": "A star marks an atom that is bound to the rest of the solid, a dot a dangling bond, and (g) one molecule or atom in the gas.", "surface": "amorphous InGaZnO₄ with 6.9 OH per nm².", "molecules": ["HBr, hydrogen bromide"], "series": [{"series": "A molecule parts over two of the surface's atoms (the proton's relay: none; the surface: amorphous InGaZnO₄ with 6.9 OH per nm²; the atoms to which its halves are drawn: In and OH)", "what_changes": "the etchant", "here": "HBr"}, {"series": "A molecule parts over two of the surface's atoms (the etchant: HBr; the proton's relay: none; the atoms to which its halves are drawn: a cation and OH)", "what_changes": "the surface and its site", "here": "amorphous InGaZnO₄ with 6.9 OH per nm²; In and OH"}], "method": {"slab": "The slab was cut from a glass that the learned potential PET-MAD-S 1.6 quenched from the melt, and that r²SCAN+rVV10 relaxed to zero stress. Its lower part is held, and carries three split water molecules. That potential placed the water, and annealed the slab, and r²SCAN+rVV10 then chose among several forms. For this record DFT relaxed all but the 49 held atoms of the slab's 105 (Ga₁₂In₁₂Zn₁₂H₁₄O₅₅), in a periodic cell of 10.83 by 10.76 Å at 88° (1.16 nm²) that is 27.5 Å high.", "dft": "Plane-wave PAW DFT, with a cutoff of 540 eV (around which the plane waves fade out), the Γ point alone, Gaussian smearing of 0.01 eV and a dipole correction. Each gas is one molecule in a box, at the same cutoff. Structures were converged on r²SCAN+rVV10's own forces, to 0.03 eV/Å unless a doubt says otherwise, by our optimiser, in which a learned potential only chooses the next point. Each energy is then a single point with a search for lower electronic states, magnetic ones included. The values in HSE06-D3(BJ), rev-vdW-DF2, RPBE and ωB97M-V are such single points on r²SCAN+rVV10's structures, and not those methods' own minima or saddles. RPBE has no dispersion term, so can put a state that dispersion binds, as it does a large adsorbed molecule, far too high. The values on a finer k-mesh are single points on the same structures.", "search": "Paths were searched with the potential PET-MAD (PET-MAD-S 1.6, learned from r²SCAN without spin), with D3(BJ) added. From 3 choices of reacting atoms it relaxed 168 poses with the bonds half made, tried to climb from 26 of them to saddles, and drove the bonds from 16 other starts, and found 13 paths, repeats included. One of the lowest paths was then tried in DFT. A lower path, or another reaction altogether, may exist. Any barrier between the gas and the path's start wasn't searched for in DFT. Beside those counts, a second search from 34 new starts, with another learned potential, offered DFT one further path. The lowest product was also sought by a second search, from new starts.", "zero_point_terms": "They are harmonic, from the vibrations of 16 atoms at and around the reacting bonds, with all the others held."}, "known_errors": ["This sort of step hasn't been checked against measurements. Where 17 saddles from the same search were set against experiments, mostly for small molecules on silicon and metals, r²SCAN+rVV10's energy from the gas was off by 0.38 eV on average (70% of their mean size), and too low in 16.", "In a random 44 steps with a whole barrier, a harder search from another seed moved that by a mean 0.04 eV (3%), and lowered no highest saddle by over 0.05 eV, but in two it found only a barrier 0.3 or 0.5 eV (5 or 48%) higher. Of eight with a partial or stray path, it lowered one by 1.05 eV (75% of those barriers' mean). Of 11 with no barrier, it gave a saddle in one. ", "Energies are electronic ones, extrapolated to no smearing, with no zero-point, thermal or entropy terms and no spin–orbit coupling. They hold for this slab and coverage, and the slab's size wasn't varied for this case."], "doubts": ["This is one patch of 1.2 nm² of one glass, whose sites differ from each other and from other patches'."], "reacting_bonds": {"mechanism_searched": "The molecule's Br goes to In. Its H goes to OH, which leaves as H₂O.", "site_and_mechanism": "over two bonded atoms", "bonds_to_form": ["In63–Br106", "O100–H107"], "bonds_to_break": ["Br106–H107"], "bonds_free_to_break_or_stay": ["O100–In63", "O100–Zn75"]}, "outcome": "No barrier was found along this path. DFT followed it downhill to the reacted state. It starts 0.24 eV below the reactants apart, with the gas's nearest atom 2.5 Å from one of the surface's. The gas can also stay whole, as the adsorbed complex, and the barrier from that is unknown. The step's largest rise is from the path's end to the products apart.", "values": [{"quantity": "barrier from the path's start to its end", "definition": "No saddle was found, in r²SCAN+rVV10. The other methods didn't test that.", "eV": {"r²SCAN+rVV10": 0.0}}, {"quantity": "largest rise", "definition": "Each method's own largest rise from one state to a later one, between the reactants and the products, among the states that it calculated. In r²SCAN+rVV10 it's from the path's end to the products apart.", "eV": {"r²SCAN+rVV10": 0.44, "HSE06-D3(BJ)": 0.36, "rev-vdW-DF2": 0.36, "RPBE": 0.09, "ωB97M-V": 0.35, "r²SCAN+rVV10 on a finer k-mesh": 0.44}, "agreement": "The slab's 4 methods with dispersion span 0.09 eV, or 20% of r²SCAN+rVV10's value.", "zero_point_term_to_add_eV": {"r²SCAN+rVV10": -0.12}}, {"quantity": "adsorption energy", "definition": "The energy of the adsorbed complex less that of the reactants apart. It's negative where the gas binds, before it reacts. Only places near the reacting sites were searched.", "eV": {"r²SCAN+rVV10": -0.47, "HSE06-D3(BJ)": -0.5, "rev-vdW-DF2": -0.42, "RPBE": 0.03, "ωB97M-V": -0.36, "r²SCAN+rVV10 on a finer k-mesh": -0.48}, "agreement": "The slab's 4 methods with dispersion agree on the sign, and span 0.14 eV, or 30% of r²SCAN+rVV10's value.", "zero_point_term_to_add_eV": {"r²SCAN+rVV10": 0.05}}, {"quantity": "reaction energy", "definition": "The energy of the products apart less that of the reactants apart. It's negative where the step releases energy. The surface after was relaxed from this path's end, and may not be in its lowest form.", "eV": {"r²SCAN+rVV10": -1.26, "HSE06-D3(BJ)": -1.42, "rev-vdW-DF2": -1.16, "RPBE": -1.04, "ωB97M-V": -1.28, "r²SCAN+rVV10 on a finer k-mesh": -1.26}, "agreement": "The slab's 4 methods with dispersion agree on the sign, and span 0.26 eV, or 21% of r²SCAN+rVV10's value. RPBE, without dispersion, has the same sign as r²SCAN+rVV10.", "zero_point_term_to_add_eV": {"r²SCAN+rVV10": 0.06}}, {"quantity": "reaction energy before anything leaves", "definition": "The energy of the path's end less that of the reactants apart.", "eV": {"r²SCAN+rVV10": -1.7, "HSE06-D3(BJ)": -1.78, "rev-vdW-DF2": -1.52, "RPBE": -1.14, "ωB97M-V": -1.64, "r²SCAN+rVV10 on a finer k-mesh": -1.7}, "agreement": "The slab's 4 methods with dispersion agree on the sign, and span 0.26 eV, or 15% of r²SCAN+rVV10's value. RPBE, without dispersion, has the same sign as r²SCAN+rVV10.", "zero_point_term_to_add_eV": {"r²SCAN+rVV10": 0.18}}, {"quantity": "desorption energy of what leaves", "definition": "The energy of the products apart less that of the path's end. It includes the surface's relaxation afterwards, and no barrier to it was searched for.", "eV": {"r²SCAN+rVV10": 0.44, "HSE06-D3(BJ)": 0.36, "rev-vdW-DF2": 0.36, "RPBE": 0.09, "ωB97M-V": 0.35, "r²SCAN+rVV10 on a finer k-mesh": 0.44}, "agreement": "The slab's 4 methods with dispersion agree on the sign, and span 0.09 eV, or 20% of r²SCAN+rVV10's value. RPBE, without dispersion, has the same sign as r²SCAN+rVV10.", "zero_point_term_to_add_eV": {"r²SCAN+rVV10": -0.12}}], "notes": ["A separate search over sites and conformers found no product of this equation alone that lies more than 0.05 eV below this path's."], "states": {"about": "All of these are r²SCAN+rVV10's, unless a key names another method. An atom's number is its place in the cell, and a bonded neighbour is any atom within about 1.3 times the sum of the covalent radii, which at a saddle can be a mere contact. Energies count from the surface before the step, with any arriving gas far away. Stiff vibrations are the harmonic ones above 1300 cm⁻¹, of the atoms around the reacting bonds alone. A slab's gap and edges are those of the whole thin slab at its k-points, surface states and underside included, so they aren't the material's own. Where a molecule has no bound empty level, its LUMO is a state of its box. The dipole is the whole cell's, and is positive where its positive end is on top.", "in_order": [{"state": "the surface before the step", "is": "a minimum", "lengths_Å": {"O100–In63": 2.1, "O100–Zn75": 2.16}, "stiff_vibrations_per_cm": [3724, 3796, 3802, 3837], "bonded_neighbours_Å": {"In63": "O68 2.05, O100 2.10, O82 2.11, O76 2.21, O72 2.23", "Zn75": "O68 1.94, O61 1.98, O80 2.06, O100 2.16, O49 2.19", "O100": "H101 0.97, In63 2.10, Zn75 2.16"}, "bader_charges_e": {"In63": 1.98, "Zn75": 1.35, "O100": -1.25}, "gap_eV": {"r²SCAN+rVV10": 1.91, "HSE06-D3(BJ)": 3.06}, "band_edges_from_the_vacuum_eV": {"r²SCAN+rVV10": {"highest_filled": -5.87, "lowest_empty": -3.96}, "HSE06-D3(BJ)": {"highest_filled": -6.7, "lowest_empty": -3.64}}, "dipole_e_Å": -0.32}, {"state": "the arriving gas", "is": "a molecule of HBr", "lengths_Å": {"Br106–H107": 1.42}, "stiff_vibrations_per_cm": [2637], "bonded_neighbours_Å": {"Br106": "H107 1.42", "H107": "Br106 1.42"}, "bader_charges_e": {"Br106": -0.13, "H107": 0.13}, "homo_lumo_gap_eV": {"r²SCAN+rVV10": 6.8, "HSE06-D3(BJ)": 7.31}}, {"state": "the adsorbed complex", "is": "a minimum off the path, the lowest that was found with the gas whole, which may lie at another site", "energy_eV": -0.47, "lengths_Å": {"Br106–H107": 1.49, "H107–O82": 1.63, "Br106–H105": 2.4}, "stiff_vibrations_per_cm": [1855, 3592, 3734, 3791, 3797], "bonded_neighbours_Å": {"O82": "H96 0.96, Ga84 2.02, In63 2.16", "H105": "O76 0.97", "Br106": "H107 1.49", "H107": "Br106 1.49"}, "bader_charges_e": {"O82": -1.23, "H105": 0.6, "Br106": -0.33, "H107": 0.29, "sum over the atoms from the gas": -0.03}, "gap_eV": {"r²SCAN+rVV10": 1.92, "HSE06-D3(BJ)": 3.07}, "dipole_e_Å": -0.49}, {"state": "the path's start", "is": "no minimum, but the point from which DFT's free relaxation began, as the potential's search placed it", "energy_eV": -0.24, "lengths_Å": {"In63–Br106": 4.42, "O100–H107": 2.5, "Br106–H107": 1.43, "O100–In63": 2.1, "O100–Zn75": 2.29}}, {"state": "the path's end", "is": "a minimum", "energy_eV": -1.7, "lengths_Å": {"In63–Br106": 2.76, "O100–H107": 0.97, "Br106–H107": 2.44, "O100–In63": 2.37, "O100–Zn75": 3.83}, "stiff_vibrations_per_cm": [1649, 3398, 3642, 3740, 3757, 3829], "bonded_neighbours_Å": {"In63": "O68 2.03, O82 2.10, O76 2.21, O72 2.33, O100 2.37, Br106 2.76", "Zn75": "O68 1.87, O61 1.95, O80 2.02, O49 2.02", "O100": "H107 0.97, H101 0.98, In63 2.37", "Br106": "In63 2.76", "H107": "O100 0.97"}, "bader_charges_e": {"In63": 1.93, "Zn75": 1.32, "O100": -1.22, "Br106": -0.68, "H107": 0.6}, "gap_eV": {"r²SCAN+rVV10": 2.21, "HSE06-D3(BJ)": 3.31}, "dipole_e_Å": -0.68, "other_bonds_since_the_reactants": "Ga51–O68 parted"}, {"state": "the surface after the step", "is": "a minimum", "lengths_Å": {"In63–Br106": 2.58}, "stiff_vibrations_per_cm": [3776, 3806, 3835], "bonded_neighbours_Å": {"In63": "O68 2.04, O82 2.11, O76 2.18, O72 2.21, Br106 2.58", "Zn75": "O68 1.90, O61 1.96, O80 2.00, O49 2.05", "Br106": "In63 2.58"}, "bader_charges_e": {"In63": 1.89, "Zn75": 1.32, "Br106": -0.62}, "gap_eV": {"r²SCAN+rVV10": 2.2, "HSE06-D3(BJ)": 3.33}, "band_edges_from_the_vacuum_eV": {"r²SCAN+rVV10": {"highest_filled": -6.47, "lowest_empty": -4.26}, "HSE06-D3(BJ)": {"highest_filled": -7.27, "lowest_empty": -3.94}}, "dipole_e_Å": -0.53}, {"state": "the leaving gas", "is": "a molecule of H₂O", "lengths_Å": {"O100–H107": 0.96}, "stiff_vibrations_per_cm": [1642, 3812, 3914], "bonded_neighbours_Å": {"O100": "H101 0.96, H107 0.96", "H107": "O100 0.96"}, "bader_charges_e": {"O100": -1.14, "H107": 0.57}, "homo_lumo_gap_eV": {"r²SCAN+rVV10": 7.22, "HSE06-D3(BJ)": 7.97}}]}, "structures": {"about": "Positions in Å of the reacting groups and the atoms that hold them, with the vacuum along +z. The minima and saddles are r²SCAN+rVV10's. The slab is periodic in its plane, so two bonded atoms may be printed a cell apart.", "the path's start": "O49 2.72 -0.64 13.32; O61 2.61 -2.04 15.75; In63 1.54 2.59 16.12; O68 1.63 1.34 14.49; O72 0.97 4.07 14.55; Zn75 1.59 -0.45 15.20; O76 3.66 3.18 16.29; O80 -0.33 -1.12 14.83; O82 0.99 4.31 17.19; O100 1.48 0.75 17.14; H101 0.62 0.50 17.53; Br106 2.32 2.47 20.47; H107 2.19 1.52 19.41", "the path's end": "O49 2.67 -0.58 13.32; O61 2.53 -2.08 15.72; In63 1.77 2.64 16.30; O68 1.45 1.28 14.83; O72 1.02 4.04 14.59; Zn75 1.52 -0.58 14.98; O76 3.72 3.67 16.23; O80 -0.40 -1.16 14.80; O82 0.97 4.35 17.23; O100 0.38 1.60 17.93; H101 -0.22 0.87 17.66; Br106 3.38 0.86 17.66; H107 1.08 1.14 18.43"}, "run_times": ["search for the step's paths with the learned potential PET-MAD and D3(BJ) (107 atoms): 2,611 s on 16 vCPUs (AMD EPYC).", "starts for a second search with the learned potential PET-MAD and D3(BJ) (107 atoms): 275 s on 8 vCPUs (Intel Xeon).", "searches for saddles and their ends with a learned potential, and not DFT (107 atoms): 69 s on one shared H100.", "single points on a second search's paths with the learned potential PET-MAD and D3(BJ) (107 atoms): 112 s on 4 vCPUs (AMD EPYC).", "r²SCAN+rVV10 relaxation, with the learned potential PET-MAD choosing the steps, 9 runs (104 to 107 atoms): 43 to 109 s each on 16 vCPUs (AMD EPYC, Intel Xeon).", "r²SCAN+rVV10 single point, with a search for lower electronic states, 12 runs (104 to 107 atoms): 51 to 177 s each on 16 vCPUs (AMD EPYC).", "r²SCAN+rVV10 relaxation of a molecule in the DFT code, with the learned potential PET-MAD choosing the steps, 2 runs (2 to 3 atoms): 13 to 26 s each on 8 vCPUs (AMD EPYC).", "r²SCAN+rVV10 single point of a molecule in the DFT code, with a search for lower electronic states, 4 runs (2 to 3 atoms): 14 to 27 s each on 8 vCPUs (AMD EPYC).", "r²SCAN+rVV10 search for saddles and their ends in the DFT code, with the learned potential PET-MAD choosing the steps (107 atoms): 181 s on 16 vCPUs (AMD EPYC).", "search for the lowest product with the learned potential PET-MAD and D3(BJ) (107 atoms): 213 s on 16 vCPUs (Intel Xeon).", "first guesses at the step's saddles with the learned potential PET-MAD and D3(BJ) (107 atoms): 297 s on 16 vCPUs (AMD EPYC).", "relaxations with a learned potential, and not DFT (104 atoms): 29 s on one shared H100.", "checks of the proposed structures with the learned potential PET-MAD and D3(BJ) (107 atoms): 52 s on 8 vCPUs (AMD EPYC).", "relaxations with the learned potential PET-MAD and D3(BJ) (104 atoms): 60 s on 8 vCPUs (AMD EPYC).", "rev-vdW-DF2 single point of a molecule in the DFT code, with a search for lower electronic states, 2 runs (2 to 3 atoms): 11 to 17 s each on 8 vCPUs (AMD EPYC).", "RPBE single point of a molecule in the DFT code, with a search for lower electronic states, 2 runs (2 to 3 atoms): 6 to 10 s each on 8 vCPUs (AMD EPYC).", "HSE06-D3(BJ) single point of a molecule in the DFT code, with a search for lower electronic states, 2 runs (2 to 3 atoms): 13 to 21 s each on 8 vCPUs (AMD EPYC).", "ωB97M-V single point of a molecule in the DFT code, with a search for lower electronic states, 2 runs (2 to 3 atoms): 33 to 50 s each on 8 vCPUs (AMD EPYC).", "rev-vdW-DF2 single point, with a search for lower electronic states (105 atoms): 46 s on 16 vCPUs (AMD EPYC).", "RPBE single point, with a search for lower electronic states (105 atoms): 43 s on 16 vCPUs (AMD EPYC).", "HSE06-D3(BJ) single point, with a search for lower electronic states (105 atoms): 13 s on one H200.", "ωB97M-V single point, with a search for lower electronic states (105 atoms): 23 s on one H200.", "rev-vdW-DF2 single points on 3 structures in the DFT code, with a search for lower electronic states (107 atoms): 171 s on 16 vCPUs (AMD EPYC).", "RPBE single points on 3 structures in the DFT code, with a search for lower electronic states (107 atoms): 101 s on 16 vCPUs (AMD EPYC).", "HSE06-D3(BJ) single points on 3 structures in the DFT code, with a search for lower electronic states (107 atoms): 50 s on one H100.", "ωB97M-V single points on 3 structures in the DFT code, with a search for lower electronic states (107 atoms): 86 s on one H100.", "r²SCAN+rVV10 single points on 3 structures in the DFT code, with a search for lower electronic states (107 atoms): 544 s on 16 vCPUs (AMD EPYC).", "r²SCAN+rVV10 force constants by finite differences in the DFT code, 4 runs (104 to 107 atoms): 651 to 1,211 s each on 16 vCPUs (AMD EPYC).", "r²SCAN+rVV10 force constants by finite differences in the DFT code, 2 runs (2 to 3 atoms): 20 to 59 s each on 8 vCPUs (AMD EPYC)."]}